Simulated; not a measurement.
{"formula": "MgPtAuZn", "space_group": "F-43m", "property": "orbital make-up of the electronic states", "method": {"name": "r²SCAN, with Löwdin's projections of the states", "program": "our DFT code", "known_error": "In our tests on 61 crystals, our DFT code and VASP agreed within 0.05 eV on a centre and 1 point on a share nine times in ten, but another choice of orbitals often changes a share by 10 to 60% of itself, and typically moves a centre by 0.1 eV, or by 0.3 for an early metal's d and 0.7 for a metal's p."}, "notes": ["Our DFT code projects the states on free atoms' orbitals, made orthogonal by Löwdin's method, and our own script averages over energy, so counts and shares are approximate.", "A shell's centre is the mean energy of the middle 80% of its filled states, over all its element's atoms, and its marks are the means around their 10% and 90% points. Its count includes its share of the bonds, so a formally empty shell has one too.", "In our tests against measurement (in arXiv:1505.05245 and arXiv:2007.11150), r²SCAN put the d states of Zn and Cd 1.6 to 3.2 eV too high.", "Energies are from the Fermi level, and states are counted down to −12 eV, or −17 for Zn 3d. A shell may have gaps between its marks, so its centre is a mean and needn't be a level. Weight in a distant band can pull a mark far out, and the centre too.", "Densities of states are of both spins, and are converged to about 5%, except beside narrow peaks and in dips. Those at the Fermi level are averaged over about 0.1 eV, so beside a steep edge they take in its tail.", "These states are calculated without spin–orbit coupling, which would split Au 5d and Pt 5d."], "caution": "Some of these results are doubtful; see the notes after them.", "structure": {"cell": {"a": 6.289}, "sites": [["Mg", "4a", 0, 0, 0], ["Pt", "4c", 0.25, 0.25, 0.25], ["Au", "4d", 0.75, 0.75, 0.75], ["Zn", "4b", 0.5, 0.5, 0.5]], "relaxed_in": "r²SCAN", "starting_structure": "a calculated one from the Alexandria database"}, "values": {"filled_shells": {"Pt 5d": {"electrons_per_atom": 9.4, "centre_eV": -3.18, "lower_mark_eV": -5.5, "upper_mark_eV": -1.9}, "Au 5d": {"electrons_per_atom": 9.8, "centre_eV": -5.18, "lower_mark_eV": -6.6, "upper_mark_eV": -3.3}, "Zn 3d": {"electrons_per_atom": 10.0, "centre_eV": -7.6, "lower_mark_eV": -7.8, "upper_mark_eV": -6.6}}, "states_at_the_fermi_level_per_eV_per_atom": 0.29, "mean_states_per_eV_per_atom_in_ranges_from_the_fermi_level": {"−1.5 to 0 eV": 0.3, "−0.3 to 0 eV": 0.3, "0 to 0.3 eV": 0.28, "0 to 1.5 eV": 0.25}, "shares_at_the_fermi_level_percent": {"Pt 5d": 21, "Au 5d": 6, "the rest": 73}, "states_at_the_fermi_level_per_eV_per_atom_of_its_element": {"Pt 5d": 0.25, "Au 5d": 0.067, "Zn 3d": 0.006}}, "ground_state": {"method": "r²SCAN", "program": "our DFT code", "energy_above_hull_meV_per_atom": 56, "magnetic_order": "none"}, "notes_on_the_results": {"notes": ["Within 1.5 eV of the Fermi level the density of states, per eV and atom and averaged over about 0.1 eV, is highest (0.37) at −0.65 eV. Within 1.5 eV of the Fermi level it is lowest (0.18) at −1.35 eV.", "The rest of the states lies in shells that aren't named, such as most elements' outer s, or in no orbital, as between the atoms. At the Fermi level it is so large that the named shells are a poor description. Most metals' empty p shells aren't projected on, so their neighbours' counts and shares take in part of that weight."]}, "run_times": {"this_property": ["Our DFT code, r²SCAN single point with density of states (4 atoms, 10×10×10 k-mesh, 18×18×18 k-mesh for the density of states): 25 s on 4 vCPUs (Intel Xeon)."]}}